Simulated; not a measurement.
{"formula": "Ge5Si11", "space_group": "Cm", "property": "point defect", "of": {"defect": "Al on Ge's site", "site": ["Ge", "2a", 0.8702, 0, 0.0582]}, "method": {"name": "HSE06 supercell at one k-point, with the atoms held where r²SCAN left them after a search in PBEsol, and corrected for its size", "program": "VASP 6.6.1, with our DFT code for the band gap and the permittivities, and pydefect 0.10.1 for the correction"}, "notes": ["Only the nearest neighbours are listed, so longer bonds may be left out."], "caution": "Some of these results are doubtful; see the notes after them.", "structure": {"cell": {"a": 27.809, "b": 3.895, "c": 13.492, "beta": 113.83}, "sites": [["Ge", "2a", 0, 0, 0], ["Ge", "2a", 0.028, 0, 0.3565], ["Ge", "2a", 0.1241, 0, 0.4375], ["Ge", "2a", 0.4036, 0, 0.1725], ["Ge", "2a", 0.528, 0, 0.6073], ["Ge", "2a", 0.6534, 0, 0.0443], ["Ge", "2a", 0.7478, 0, 0.6263], ["Ge", "2a", 0.7795, 0, 0.4808], ["Ge", "2a", 0.8702, 0, 0.0582], ["Ge", "2a", 0.9038, 0, 0.9169], ["Si", "2a", 0.0295, 0, 0.8557], ["Si", "2a", 0.1222, 0, 0.9321], ["Si", "2a", 0.1537, 0, 0.7935], ["Si", "2a", 0.1549, 0, 0.2944], ["Si", "2a", 0.2475, 0, 0.3697], ["Si", "2a", 0.2467, 0, 0.8731], ["Si", "2a", 0.279, 0, 0.2312], ["Si", "2a", 0.2797, 0, 0.7366], ["Si", "2a", 0.372, 0, 0.3137], ["Si", "2a", 0.3721, 0, 0.8071], ["Si", "2a", 0.4039, 0, 0.6694], ["Si", "2a", 0.497, 0, 0.7498], ["Si", "2a", 0.4976, 0, 0.2463], ["Si", "2a", 0.5304, 0, 0.1109], ["Si", "2a", 0.623, 0, 0.1881], ["Si", "2a", 0.6228, 0, 0.6863], ["Si", "2a", 0.6539, 0, 0.5482], ["Si", "2a", 0.7482, 0, 0.1236], ["Si", "2a", 0.7762, 0, 0.9805], ["Si", "2a", 0.8741, 0, 0.5619], ["Si", "2a", 0.9033, 0, 0.4206], ["Si", "2a", 0.9959, 0, 0.4966]], "relaxed_in": "r²SCAN", "starting_structure": "a calculated one from the Open Quantum Materials Database"}, "values": {"host_band_gap_eV": 1.05, "stable_charges": [0, -1], "transition_levels": [{"charges": "0/-1", "above_valence_band_eV": null, "below_conduction_band_eV": null}]}, "ground_state": {"method": "r²SCAN", "program": "our DFT code", "energy_above_hull_meV_per_atom": 7, "magnetic_order": "none"}, "notes_on_the_results": {"notes": ["Charges from +1 to −1 were calculated, in a supercell of 96 atoms whose images lie 11.7 Å apart. There, at one mean-value k-point, away from Γ, VASP relaxed ten defect structures with PBEsol, and then, with r²SCAN, the best at each charge that the defect held. A relaxation stops, often at its first step in the second functional, once it is predicted to gain under 4 meV more in the first or 8 meV in the second, and that gain is counted. One that runs out of steps may have up to 50 meV left. The size correction (after Kumagai and Oba) uses a static permittivity of 12.6 to 12.7 by axis. Of three sites it is on the one that is lowest at a charge of −1, by 0.08 and 0.12 eV in PBEsol. Its other charges were started only there, and on another site its levels may differ. Of the ten sites that Ge has, only three were calculated.", "VASP then ran HSE06 on two of the defect's structures and on the perfect cell, with the atoms held. Those are the states that were stable in r²SCAN or might become so, and the hybrid hasn't tested any other charge. The valence-band top is the perfect cell's highest level, moved by r²SCAN's step from its k-point to the true top, and the gap of 1.0 eV is HSE06's by our DFT code.", "A carrier is widely spread in the hybrid. In so small a cell its exchange with itself and the size correction then make its level too deep, so that isn't settled. In our tests such acceptors came out 0.15 to 0.35 eV deeper than measured.", "As the Fermi level rises through the gap, the defect's charge goes from 0 to −1. (0/−1) isn't settled, and came out 0.11 eV above the valence-band top and 0.94 eV below the conduction-band bottom. No positive state was found to be stable in the gap.", "Counting from the valence-band top, the study from r²SCAN's energies, in the same gap, has (0/−1) shallow, about 0.023 eV from the valence-band top by a hydrogen-like model.", "At a charge of −1, it has 3 Ge at 2.42 Å and 1 Si at 2.41 Å, where Ge had 1 Si at 2.39 Å and 3 Ge at 2.43 Å. At a charge of 0, with one unpaired electron, it has 1 Si at 2.40 Å and 3 Ge at 2.43 Å, where Ge had 1 Si at 2.39 Å and 3 Ge at 2.43 Å.", "At a charge of 0 a carrier has a wide orbital, which in so small a cell gains up to 0.07 eV too much by exchange with itself, so it may be bound that much less.", "The remaining notes are on the crystal's structure and ground state.", "At its size, the gap in r²SCAN is typically 20 to 40% too narrow, by our tests, and can be under half the real one."], "on_the_method": {"known_error": "Only two deep acceptors' levels were checked, which were 0.06 and 0.13 eV deeper than measured."}}, "run_times": {"this_property": ["Our DFT code, r²SCAN single point (32 atoms, 20 k-points): 22 s on 4 vCPUs (AMD EPYC).", "Our DFT code, HSE06 single point with band energies (32 atoms, 20 k-points, bands at 3 k-points): 5.2 min on 32 vCPUs (AMD EPYC).", "Our DFT code, r²SCAN single point with band energies (32 atoms, 48 k-points, bands at 4 k-points): 17 s on 16 vCPUs (AMD EPYC).", "Our DFT code, r²SCAN DFPT Γ-point phonons, permittivity and Born charges with their ground state (32 atoms, 80 k-points, further k-points of its own for the field's response): 23 min on 16 vCPUs (AMD EPYC).", "pydefect, finite-size charge corrections, 10 runs: 2 to 4 s each on 4 vCPUs (AMD EPYC), summing to 29 s.", "Its runs, timed or not, include those on the perfect crystal, and the semilocal search for the defect's structures."]}}